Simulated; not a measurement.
{"formula": "Na2MnO2", "space_group": "C2/c", "property": "effective masses", "method": {"name": "r²SCAN+U without spin–orbit coupling or phonons, as the bare bands' conductivity masses, averaged over each edge's carriers at 300 K", "program": "The DFT code and BoltzTraP2 26.3.1"}, "notes": ["A carrier's mass is the harmonic mean over directions.", "The distance to the next band is the least at one k-point, among the states within 0.1 eV of the edge.", "The moments are held in their order, which a real crystal may have lost at 300 K. Another order, even of nearly the same energy, can halve or double a heavy mass.", "Values are capped at 50 mₑ. A heavier mass is only rough, and the interpolation's noise can make it far too light.", "These masses can depend strongly on the U, and with the same U two codes differed by a quarter in one of our tests. Real carriers in such a crystal may hop as small polarons, which are left out.", "The remaining notes are on the crystal's structure and ground state.", "In our tests on oxides of divalent Mn or Ni, the gap in r²SCAN with a U was mostly too narrow, by up to 1.8 eV.", "r²SCAN+U can choose the wrong magnetic order, or give one to a crystal that really has none."], "caution": "Some of these results are doubtful; see the notes after them.", "structure": {"cell": {"a": 12.446, "b": 11.942, "c": 6.082, "beta": 118.1}, "sites": [["Na", "4e", 0, 0.0621, 0.25], ["Na", "4e", 0, 0.8049, 0.25], ["Na", "8f", 0.1037, 0.4263, 0.7281], ["Na", "8f", 0.1987, 0.2045, 0.2605], ["Mn", "4e", 0, 0.3191, 0.25], ["Mn", "8f", 0.2114, 0.0789, 0.743], ["O", "8f", 0.1021, 0.3855, 0.0981], ["O", "8f", 0.1138, 0.2142, 0.533], ["O", "8f", 0.1615, 0.0574, 0.0146]], "relaxed_in": "r²SCAN+U (U = 1.7 eV on Mn)", "starting_structure": "a calculated one from the Materials Project"}, "values": {"electron_mass_mₑ": 0.41, "electron_masses_by_direction_mₑ": {"at 23° from the normal to the ab plane": 0.42, "across that direction": 0.4}, "electron_density_of_states_mass_mₑ": 0.4, "effective_density_of_conduction_states_at_300_K_per_cm3": 6.3e+18, "distance_to_the_next_conduction_band_of_its_spin_eV": 1.16, "hole_mass_mₑ": 25, "hole_masses_by_direction_mₑ": {"at 4° from the normal to the bc plane": 11, "at 4° from c": 37, "along b": "over 50"}, "hole_density_of_states_mass_mₑ": 16, "effective_density_of_valence_states_at_300_K_per_cm3": 1.7e+21, "distance_to_the_next_valence_band_of_its_spin_eV": 0.0}, "ground_state": {"method": "r²SCAN+U", "program": "dft", "energy_above_hull_meV_per_atom": 0, "magnetic_order": "antiferromagnetic"}, "notes_on_the_results": {"notes": ["Holes: 11.4 mₑ at 4° from the normal to the bc plane, 36.8 at 4° from c and 150 along b, with a harmonic mean of 24.7. Their density-of-states mass, with all bands and valleys, is 16.5 mₑ. At the edge's own wavevector, the next band of its spin lies 0.04 eV lower. Among the states within 0.1 eV of the edge, that vertical distance falls to zero.", "The magnetic cell is twice as large as the crystal's primitive cell. That folds the bands, so the next band can be the same one, brought from another wavevector."], "on_the_method": {"known_error": "We have no test on magnets or on bands as narrow as its holes', whose masses depend strongly on the functional and the U, and whose real carriers often hop as small polarons."}}, "run_times": {"this_property": ["r²SCAN+U single point with band energies, 9 runs (60 atoms, 54 k-points, spin-polarised): from 57 s (bands at 26 k-points) to 5.0 min (bands at 160 k-points) on 16 vCPUs (AMD EPYC), summing to 30 min.", "BoltzTraP2, band interpolation and Boltzmann transport (60 atoms, 32 bands, 428 irreducible k-points): 18 s on 4 vCPUs (AMD EPYC).", "Together these used 8.1 vCPU-hours."]}}